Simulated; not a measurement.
{"formula": "Zr2Co", "space_group": "I4/mcm", "property": "relaxed structure and ground state", "method": {"name": "B3LYP", "program": "dft", "in_general": "The crystal is relaxed with density functional theory in a plane-wave PAW code, using B3LYP, a hybrid functional that was fitted to molecules, with a fifth of exact exchange, with spin. DFT starts from a learned potential's guess (PET-MAD or PET-OMat) where that lies near the starting structure, and from the starting structure too where the guess goes far. A few collinear magnetic orders are tried wherever a moment survives, and the relaxation keeps the starting symmetry unless such an order lowers it. All this is at 0 K, for perfectly ordered crystals, without zero-point energy, spin–orbit coupling, a Hubbard U or long-range dispersion forces. Here r²SCAN relaxes each crystal first and searches its magnetic orders. B3LYP then relaxes it again on a coarser k-mesh, and its energy is corrected to the usual mesh by the change that r²SCAN shows between the two. In HSE06, where we tested it, that leaves an error of about 2 meV per atom in an insulator, and up to 20 in a metal. Where both functionals give a crystal no moments and a gap of over 0.15 eV, and r²SCAN shows that the coarser mesh displaces its structure, that is corrected in the same way.", "caveats": ["In a magnetic alloy or element, B3LYP has several states of the d orbitals, and one of lower symmetry may lie below this one. In our tests in HSE06 one did in four of eight such metals, by 0.04 to 0.21 eV per atom. Opposed spins can themselves lower the symmetry and reach such a state, so the difference between the two orders may be off by as much.", "The hcp Co that was compared keeps the crystal's symmetry. In our tests in HSE06, a state of its d orbitals with lower symmetry lay up to 0.11 eV per atom below that, though still above fcc Co."]}, "notes": ["In a magnetic alloy or element, B3LYP has several states of the d orbitals, and one of lower symmetry may lie below this one. In our tests in HSE06 one did in four of eight such metals, by 0.04 to 0.21 eV per atom. Opposed spins can themselves lower the symmetry and reach such a state, so the difference between the two orders may be off by as much.", "B3LYP began from r²SCAN's result, and ran on a coarser k-mesh. Its energy is corrected to the usual mesh by the change that r²SCAN shows between the two, which in a metal leaves it uncertain by 5 to 20 meV per atom.", "The hcp Co that was compared keeps the crystal's symmetry. In our tests in HSE06, a state of its d orbitals with lower symmetry lay up to 0.11 eV per atom below that, though still above fcc Co."], "values": {"volume_Å3_per_atom": 19.61, "density_g_per_cm3": 6.81, "formation_energy_eV_per_atom": -0.178, "band_gap_eV": 0.0, "magnetic_order": "antiferromagnetic", "net_spin_moment_μB_per_formula_unit": 0.0, "largest_atomic_spin_moment_μB": 1.45}, "structure": {"cell": {"a": 6.367, "c": 5.806}, "sites": [["Zr", "8h", 0.1768, 0.6768, 0], ["Co", "4a", 0, 0, 0.25]], "relaxed_in": "B3LYP", "starting_structure": "a measured one from the Crystallography Open Database", "before_relaxation": {"space_group": "I4/mcm", "cell": {"a": 6.364, "c": 5.518}, "sites": [["Zr", "8h", 0.1704, 0.6704, 0], ["Co", "4a", 0, 0, 0.25]]}}, "measured": ["Measured at an unlisted temperature: a = 6.364 Å and c = 5.518 Å (Havinga et al., Journal of the Less-Common Metals 27, 169, 1972; COD 1524514). The relaxed volume is 5.3% larger. In the measured cell, the relaxed fractional coordinates put every atom within 0.06 Å of its measured place."], "notes_on_the_results": {"notes": ["Relaxed Zr₂Co: space group I4/mcm, 6 atoms in the primitive cell, 19.61 Å³ per atom, 6.81 g/cm³", "Neighbours: Zr has 4 Co at 2.76 Å and 11 Zr at 3.18 to 3.67 Å. Co has 8 Zr at 2.76 Å and 2 Co at 2.90 Å.", "Formation energy: −0.178 eV per atom, from hcp Zr (space group P6_3/mmc) and ferromagnetic fcc Co (space group Fm-3m; B3LYP puts this form 191 meV per atom lower than hcp Co).", "Magnetism: antiferromagnetic, with no net moment. Spins are opposed in all of the Co–Co pairs at 2.90 Å. The moments within atomic spheres, whose radii are about 0.4 of each atom's shortest bond and so grow with it, are Co ±1.45 μB. r²SCAN searched the magnetic orders from ten collinear starts, and its best with opposed spins was then relaxed in B3LYP, as were parallel spins. In B3LYP it lies 85 meV per Co below them, give or take 60 on these k-meshes. In r²SCAN itself, the best order with opposed spins lies 19.7 meV per Co below parallel spins.", "r²SCAN had relaxed the crystal to 18.62 Å³ per atom.", "Band gap (B3LYP): none, so it is a metal."]}, "run_times": {"this_calculation": ["r²SCAN single point, 18 runs: from 6 s (6 atoms, 5×5×5 k-mesh, spin-polarised) to 33 s (12 atoms, 144 k-points, spin-polarised, light settings) on 4 vCPUs (AMD EPYC), summing to 5.0 min.", "r²SCAN single point, 6 runs (spin-polarised): from 15 s (24 atoms, 72 k-points, light settings) to 38 s (12 atoms, 384 k-points) on 16 vCPUs, summing to 2.4 min.", "r²SCAN relaxation, 2 runs (spin-polarised, 5 steps): 6 s (6 atoms, 7×7×7 k-mesh) and 15 s (12 atoms, 180 k-points) on 16 vCPUs (AMD EPYC).", "B3LYP single point, 7 runs (spin-polarised): from 2.0 min (6 atoms, 6×6×6 k-mesh) to 20 min (12 atoms, 108 k-points) on 16 vCPUs, summing to 52 min.", "B3LYP relaxation, 2 runs (spin-polarised): 7.8 min (6 atoms, 6×6×6 k-mesh, 7 steps) and 99 min (12 atoms, 108 k-points, 6 steps) on 16 vCPUs.", "Together these used 43 vCPU-hours."]}}